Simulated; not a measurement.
{"formula": "Sr2Au3Sn4Bi", "space_group": "P-4m2", "property": "relaxed structure and formation energy", "method": {"name": "r²SCAN", "program": "dft", "known_error": "On alloys and other crystals with few anions or none in our tests, it missed measured formation enthalpies by 0.05 eV per atom and volumes by 1.5% on average. Its competing phases and elements may have used any of our builds. Put on one zero, their energies agreed within 0.13 meV per atom in nine of ten, but about one magnetic run in fifty ended in another state."}, "notes": ["A learned potential took the relaxation's first steps, and DFT finished it. No distortion of lower symmetry was looked for, except any that an order of spins or orbitals brings, so the crystal may be unstable against one.", "The values with spin–orbit coupling rest on a further run, with no atom moved. All the others leave it out.", "The hull is built from a list of measured and predicted phases of these elements, in the same method. Most of those were relaxed by a learned potential and then loosely by DFT, which in a few left the potential's cell as it was.", "In our tests the cohesive energies of 22 transition metals missed by 0.4 eV per atom on average, and a compound carries its elements' errors in proportion.", "Without spin–orbit coupling, which lowers free atoms of Tl, Pb, Bi and Po, the cohesive energy is too high.", "The states at the Fermi level are averaged over about 0.1 eV.", "A label such as Au1 counts that element's sites, in the structure's order.", "The formation energy is relative to fcc Sr (ferromagnetic in r²SCAN, unlike the real metal; the moments lower that metal by about 8 meV per Sr atom), fcc Au, grey Sn and rhombohedral Bi.", "Our list of phases has no other structure of this formula, so none was compared.", "r²SCAN puts grey tin, the reference for Sn, about 0.1 eV per atom too far below white tin, the metal (against the real difference in Mehl et al., arXiv:2010.07168). So a metal's formation energy can be about 0.1 eV too high for each Sn atom, as our fit to measured intermetallics also finds, with a wide scatter. That changes its energy above the hull only where elemental Sn is a competing phase."], "values": {"formation_energy_eV_per_atom": -0.447, "energy_above_hull_meV_per_atom": 99, "cohesive_energy_eV_per_atom": 3.37, "band_gap_eV": 0.0, "states_at_fermi_level_per_eV_per_atom": 0.35, "unenhanced_sommerfeld_coefficient_mJ_per_K2_per_mol_of_atoms": 0.84, "density_g_per_cm3": 8.86, "volume_Å3_per_atom": 27.17, "magnetic_order": "none", "formation_energy_with_spin_orbit_eV_per_atom": -0.448, "band_gap_with_spin_orbit_eV": 0.0, "states_at_fermi_level_with_spin_orbit_per_eV_per_atom": 0.35, "dimensions_of_bonding": 3, "is_polar": false, "nearest_neighbours_Å": {"Au–Sn": 2.66, "Sn–Bi": 2.95, "Sr–Sn": 3.66}, "neighbours": {"Sr": "8 Sn (4 at 3.66 and 4 at 3.69 Å), 6 Au (4 at 3.68 and 2 at 3.87 Å) and 2 Bi at 3.87 Å", "Au1": "4 Sn at 2.95 Å, 4 Bi at 3.44 Å and 4 Sr at 3.87 Å", "Au2": "5 Sn (1 at 2.66 and 4 at 2.81 Å) and 4 Sr at 3.68 Å", "Sn1 and Sn2": "4 Au at 2.81 Å, 4 Sn at 3.44 Å and 4 Sr at 3.66 Å [distorted cuboctahedron]", "Sn3": "3 Au (1 at 2.66 and 2 at 2.95 Å), 2 Bi at 2.95 Å and 4 Sr at 3.69 Å", "Bi": "4 Sn at 2.95 Å, 4 Au at 3.44 Å and 4 Sr at 3.87 Å"}, "lowest_mixture_of_other_formulas": [{"formula": "SrAu2Sn2", "space_group": "P4/nmm", "share_of_atoms": 0.5, "formation_energy_eV_per_atom": -0.585, "structure_is_from": "the Materials Project"}, {"formula": "SrAuBi", "space_group": "P6_3/mmc", "share_of_atoms": 0.3, "formation_energy_eV_per_atom": -0.846}, {"formula": "Sn", "share_of_atoms": 0.2}], "energy_above_that_mixture_meV_per_atom": 99}, "structure": {"cell": {"a": 4.86, "c": 11.503}, "sites": [["Sr", "2g", 0, 0.5, 0.2618], ["Au", "1a", 0, 0, 0], ["Au", "2g", 0, 0.5, 0.6234], ["Sn", "1c", 0.5, 0.5, 0.5], ["Sn", "1d", 0, 0, 0.5], ["Sn", "2g", 0, 0.5, 0.8547], ["Bi", "1b", 0.5, 0.5, 0]], "relaxed_in": "r²SCAN", "before_relaxation": {"source": "a calculated one from the Alexandria database", "space_group": "P-4m2", "cell": {"a": 4.721, "c": 12.446}, "sites": [["Sr", "2g", 0, 0.5, 0.2639], ["Au", "1a", 0, 0, 0], ["Au", "2g", 0, 0.5, 0.6317], ["Sn", "1c", 0.5, 0.5, 0.5], ["Sn", "1d", 0, 0, 0.5], ["Sn", "2g", 0, 0.5, 0.8489], ["Bi", "1b", 0.5, 0.5, 0]]}}, "notes_on_the_results": {"notes": ["No lower state came from starting with parallel spins."]}, "run_times": {"relaxation_and_ground_state": ["The learned potential PET-MAD, first guess at the structure, which DFT may not use (10 atoms): 13 s on 4 vCPUs (AMD EPYC).", "r²SCAN single point, 5 runs (10 atoms): from 8 s (147 k-points, light settings) to 18 s (147 k-points, spin-polarised, light settings) on 4 vCPUs (AMD EPYC), summing to 71 s.", "r²SCAN relaxation (10 atoms, 144 k-points, 6 steps): 13 s on 16 vCPUs (AMD EPYC).", "r²SCAN single point with band energies (10 atoms, 192 k-points, bands at 104 k-points): 17 s on 16 vCPUs (AMD EPYC).", "r²SCAN single point with density of states (10 atoms, 72 k-points, 576-point k-mesh for the density of states): 17 s on 4 vCPUs (AMD EPYC).", "r²SCAN+SOC single point with density of states (10 atoms, 72 k-points, 576-point k-mesh for the density of states): 41 s on 16 vCPUs (AMD EPYC).", "Together these used 26 vCPU-minutes."]}}